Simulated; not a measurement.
{"formula": "Ba2SeF2", "space_group": "Fddd", "property": "relaxed structure and formation energy", "method": {"name": "r²SCAN+rVV10", "program": "dft"}, "notes": ["A learned potential took the relaxation's first steps, and DFT finished it. No distortion of lower symmetry was looked for, except any that an order of spins or orbitals brings, so the crystal may be unstable against one.", "The hull is built from a list of measured and predicted phases of these elements, in the same method. Most of those were relaxed by a learned potential and then loosely by DFT, which in a few left the potential's cell as it was.", "The formation energy is relative to bcc Ba, trigonal Se and F₂ molecules.", "Our list of phases has no other structure of this formula, so none was compared.", "The gap in r²SCAN+rVV10 is typically 20 to 30% too narrow, by our tests."], "structure": {"origin_choice": 2, "cell": {"a": 8.483, "b": 11.006, "c": 11.098}, "sites": [["Ba", "16g", 0.125, 0.125, 0.4138], ["Se", "8a", 0.125, 0.125, 0.125], ["F", "16f", 0.125, 0.5006, 0.125]], "relaxed_in": "r²SCAN+rVV10", "before_relaxation": {"source": "a calculated one from the Alexandria database", "space_group": "Fddd", "origin_choice": 2, "cell": {"a": 8.735, "b": 11.131, "c": 11.243}, "sites": [["Ba", "16g", 0.125, 0.125, 0.411], ["Se", "8a", 0.125, 0.125, 0.125], ["F", "16f", 0.125, 0.4987, 0.125]]}}, "values": {"formation_energy_eV_per_atom": -3.413, "energy_above_hull_meV_per_atom": 78, "cohesive_energy_eV_per_atom": 5.2, "band_gap_eV": 3.02, "gap_is_direct": false, "least_direct_gap_eV": 3.11, "density_g_per_cm3": 5.02, "volume_Å3_per_atom": 25.9, "magnetic_order": "none", "dimensions_of_bonding": 3, "is_polar": false, "nearest_neighbours_Å": {"Ba–F": 2.57, "Ba–Se": 3.21}, "neighbours": {"Ba": "4 F (2 at 2.57 and 2 at 2.71 Å) and 3 Se (1 at 3.21 and 2 at 3.50 Å)", "Se": "6 Ba (2 at 3.21 and 4 at 3.50 Å)", "F": "4 Ba (2 at 2.57 and 2 at 2.71 Å)"}, "shortest_distances_of_other_pairs_Å": {"Ba–Ba": 3.97}, "lowest_mixture_of_other_formulas": [{"formula": "BaF2", "space_group": "Fm-3m", "share_of_atoms": 0.6, "formation_energy_eV_per_atom": -4.222, "structure_is_from": "the Materials Project"}, {"formula": "BaSe", "space_group": "Fm-3m", "share_of_atoms": 0.4, "formation_energy_eV_per_atom": -2.395, "structure_is_from": "the Materials Project"}], "energy_above_that_mixture_meV_per_atom": 78}, "notes_on_the_results": {"notes": ["Through its 3 Se and 4 F, Ba shares edges with 11 Ba, and corners with 5 Ba.", "No moments survive from a start with parallel spins.", "The band gap is indirect, from a point near k = (0, 0, 0.81) to Γ. The least direct gap lies at Γ. Here k is in the reciprocal axes of the conventional cell."], "on_the_method": {"known_error": "On compounds with a large volume per atom in our tests, it missed measured formation enthalpies by 0.06 eV per atom and volumes by 1.7% on average. Its competing phases and elements may have used any of our builds. Put on one zero, their energies agreed within 0.13 meV per atom in nine of ten, but about one magnetic run in fifty ended in another state."}}, "run_times": {"relaxation_and_ground_state": ["The learned potential PET-MAD, first guess at the structure, which DFT may not use (10 atoms): 14 s on 4 vCPUs (AMD EPYC).", "r²SCAN+rVV10 single point, 2 runs (10 atoms): 15 s (32 k-points, spin-polarised) and 17 s (192 k-points) on 4 vCPUs (AMD EPYC).", "r²SCAN+rVV10 relaxation (10 atoms, 32 k-points, 5 steps): 14 s on 4 vCPUs (AMD EPYC).", "r²SCAN+rVV10 single point with band energies, 3 runs (10 atoms, 32 k-points): from 8 s (bands at 7 k-points) to 16 s (bands at 46 k-points) on 4 vCPUs (AMD EPYC), summing to 34 s.", "Together these used 6.3 vCPU-minutes."]}}